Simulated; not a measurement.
{"step": "TaBr5* → TaBr4* + Br*", "covered_by": "H*, 21 in the cell, or 13.8 a nm²", "face": "TaSi₂(10-12)", "about": "Part of a network of reactions for the thermal atomic layer deposition of TaSi2 on itself. The slab was cut from the crystal at rev-vdW-DF2's lattice (a = 4.800, c = 6.586 Å), and is 7.6 Å thick, with its lowest 52% of atoms held and Si outermost. In rev-vdW-DF2 it had the lowest surface energy of 24 endings of 6 low-index faces that aren't polar, each in its smallest cell, at chemical potentials midway between those of the film's equilibria with its two neighbouring solids. In rev-vdW-DF2's tests of this slab with Cl, CO and an adatom, a finer k-mesh than the energies' moved an energy of adsorption by up to 0.009 eV (0.6%), a wider cell (where the site was the same) by 0.01 eV (0.7%), and more held layers by 0.06 eV (3.8%), where the percentages are of those energies' mean size.", "method": "Plane-wave PAW DFT in our DFT code. rev-vdW-DF2 made the structures and vibrations, from starts that learned potentials proposed, and r²SCAN+rVV10, optB88-vdW and RPBE are single points on those structures. optB88-vdW is close kin to rev-vdW-DF2, so their agreement shows little. RPBE has no dispersion, so it binds large fragments too weakly, to the slab and to each other. A star marks what is adsorbed. Energies are electronic, with no zero-point energy unless they say so. PET-MAD ran with D3 dispersion. The slab is Ta27Si60, with its lowest 45 atoms held, in a cell of 1.53 nm² by 27.5 Å, with a dipole correction. Its k-mesh is 2×2 shifted for structures and 3×3 shifted for energies, which are extrapolated from a Gaussian smearing of 0.2 eV. Each energy had a search for lower electronic states. rev-vdW-DF2's also tested for a magnet, and the other methods have spin only where it found one. In a bond or a structure the slab's atoms are marked (s) and the layer's (l), and z is from the slab's highest atom under the layer alone. Atoms count as bonded within 1.22 times the sum of their covalent radii plus 0.1 Å, and hollows of different stacking aren't told apart. Wavenumbers are with the slab held still, so by the reduced mass the stretch of a bond to one of its atoms is too low, by up to about half where that atom is much the lighter. The layer is held still too, so the stretch of a heavy atom's bond to one of its light atoms can be several times too low. The layer's copies are spectators, and whatever the equation names is added to them. Every structure has that same count, which stay whole on the slab but are arranged anew, and its energy is taken against the layer alone, as its own search arranged it, which needn't be the lowest way. What is added can squeeze the spectators into the rest of a small cell, which can cost more than on a wide face at this coverage. Only a metal atom that is added, bare or in a complex, may bond to spectators, and not if one of its ligands is their like. Any other bond to one counts as another species, and so as another step. Whether such a layer would form, or last at a process's temperature, isn't tested here. Each reactant and product is at its lowest found, in a cell of its own with the whole layer. But TaBr5* was sought by landing the free molecule, so a lower form may lie behind a barrier. A path may pass through such a form, and the values still count from the given one.", "the_layer_alone_in_rev-vdW-DF2": {"copies_by_their_bonds": {"H to 1 Si and 1 Ta": 13, "H to 1 Si": 7, "H to 2 Ta": 1}}, "search": "The learned potential PET-MAD began 18 scans and 40 guesses with the bonds half made, tried tops in 64 further arrangements of the spectators, and refined the lowest. A further search put DFT's top on the clean face among the spectators. DFT tried only the lowest few paths, and a lower one may exist. Moves between sites, of the spectators too, are taken to be faster than the step.", "known_errors": ["Against 15 barriers of small molecules on Ru, Rh, Ir and NiAl, derived from measurements (three are those of functionals that match molecular beams, one of them RPBE), the mean absolute error was 0.41 eV (46% of the mean size) in rev-vdW-DF2, 0.50 (55%) in r²SCAN+rVV10, 0.35 (39%) in optB88-vdW and 0.16 (18%) in RPBE. On average rev-vdW-DF2 put the 7 from the gas 0.56 eV (77%) too low, the 5 splittings on the surface 0.29 eV (31%) too low and the 3 recombinations 0.28 eV (22%) too high. In rev-vdW-DF2, 29 differences between them of over 0.2 eV (0.87 on average) were 58% off, and 86% had the right sign. So rev-vdW-DF2 missed our pass mark (0.2 eV and 25%, with differences under 50% off and 85% right in sign). RPBE met it. Trends between faces are barely tested. No measured case had a halogen, a precursor or a large ligand, or was on Mo or a silicide.", "In all 26 whole reactions that were checked against tabulated enthalpies (of metal halides, carbonyls and RuO₄), all four methods put the way from the gaseous precursor to the film too far uphill, by a mean 1.6 to 1.9 eV a molecule (47% to 57% of the mean size). Their spread doesn't show this error, and how it's shared among the steps is unknown.", "That check is of clean faces. Among spectators only two values were checked, water's binding among O on Ru and CO's barrier to burning among O on Rh (with 0.44 of a layer, against the measured 0.5), and the mean absolute error was 0.18 eV (20% of the mean size) in rev-vdW-DF2, 0.33 (37%) in r²SCAN+rVV10, 0.18 (21%) in optB88-vdW and 0.27 (30%) in RPBE. These are too few for a pass.", "A lower arrangement may exist. A fragment that is no step's reactant has seldom had such a start.", "Of 161 random states and tops on covered faces, a search twice as long from another seed found one lower by over 0.1 eV for 29 (18%), by 1.12 eV at most, and only a higher one for 25. It found one for 1 of the 2 that had none.", "In 14 random cases with no spin in the narrower cells, VASP's r²SCAN+rVV10 gave the saddles' heights over their two ends within 0.008 eV of this program's on average (1.0% of their mean size), and 0.04 eV at worst."], "outcome": "The top is a saddle that was converged on DFT's forces, with a negative curvature along its mode. DFT relaxations from its two sides gave the structures before and after it. Those could stop at 0.05 eV/Å, so either may be a shelf and no true minimum.", "top_above_the_reactants_eV": {"covered": {"rev-vdW-DF2": 0.68, "r²SCAN+rVV10": 0.7, "optB88-vdW": 0.71, "RPBE": 0.65, "range": "0.06 eV, 9% of their mean size (0.03 eV without RPBE)"}, "clean": {"rev-vdW-DF2": 0.18, "r²SCAN+rVV10": 0.21, "optB88-vdW": 0.13, "RPBE": 0.32}}, "top_above_the_free_molecule_eV": {"covered": {"rev-vdW-DF2": -0.41, "r²SCAN+rVV10": -0.46, "optB88-vdW": -0.54, "RPBE": 0.89, "range": "1.43 eV, 249% of their mean size (0.13 eV without RPBE)", "signs": "differ, but only by RPBE's"}, "clean": {"rev-vdW-DF2": -1.98, "r²SCAN+rVV10": -2.01, "optB88-vdW": -1.86, "RPBE": -0.01}}, "rise_of_the_top_from_the_clean_face_eV": {"rev-vdW-DF2": 1.58, "r²SCAN+rVV10": 1.55, "optB88-vdW": 1.32, "RPBE": 0.89, "range": "0.69 eV, 52% of their mean size (0.26 eV without RPBE)", "signs": "agree"}, "rates": {"about": "By transition-state theory, at kT/h over the highest in free energy of the top and the two sides, with no tunnelling, diffusion or count of equivalent paths. Where two fragments meet, a constant is per site, and is to be multiplied by both coverages. The adsorbate's atoms vibrate harmonically on a rigid slab, with imaginary modes and those under 50 cm⁻¹ raised to that, which understates the entropy of what is loosely bound. They leave out the layer's own vibrations and the entropy of its arrangements. The products apart have no energy here, so no rise to them is counted.", "°C": [200, 300, 400], "forward": {"rev-vdW-DF2_zero_point_change_to_the_top_eV": 0.0, "rev-vdW-DF2_prefactor_over_the_top_at_300_°C_per_s": "2.0e+12", "log10_rate_constant_per_s": {"rev-vdW-DF2": [5.1, 6.4, 7.3], "r²SCAN+rVV10": [4.9, 6.2, 7.1], "optB88-vdW": [4.8, 6.1, 7.0], "RPBE": [5.4, 6.6, 7.5], "range": [0.6, 0.5, 0.5], "range_without_RPBE": [0.3, 0.3, 0.3]}}, "from_the_gas": {"about": "Of an ideal gas that is trapped at every collision, and then either leaves or takes this step, on 15 sites a nm². It assumes a free way to where the path begins, which may be a ready hole in the layer, so the real chance may be orders of magnitude lower.", "collisions_per_site_and_s_at_10_Pa": [3400.0, 3000.0, 2800.0], "log10_chance_per_collision_if_the_way_in_is_free": {"rev-vdW-DF2": [-1.4, -1.9, -2.2], "r²SCAN+rVV10": [-0.9, -1.5, -1.9], "optB88-vdW": [-0.3, -0.8, -1.3], "RPBE": [-15.1, -13.3, -11.9], "range": [14.8, 12.5, 10.6], "range_without_RPBE": [1.1, 1.1, 0.9]}}}, "in_rev-vdW-DF2": {"apart": {"TaBr5*": "no bond to the slab; Ta to a spectator's H"}, "along_the_path": {"before": {"eV_against_the_top_on_the_structures_mesh": -0.6, "parting_Ta1–Br3_Å": 2.5, "bonded": "no bond to the slab; Ta to a spectator's H"}, "top": {"eV_against_the_top_on_the_structures_mesh": 0.0, "parting_Ta1–Br3_Å": 3.29, "bonded": "Br to 1 Si; Ta to a spectator's H"}, "after": {"eV_against_the_top_on_the_structures_mesh": -0.14, "parting_Ta1–Br3_Å": 4.9, "bonded": "Br to 1 Si; Ta to a spectator's H"}}, "at_the_top": {"bonds_to_the_slab_Å": {"Br3–Si(s)": [2.46]}, "own_bonds_Å": {"Ta1–Br2": 2.45, "Ta1–Br4": 2.45, "Ta1–Br5": 2.41, "Ta1–Br6": 2.43}, "bader_charge_e": -0.23, "bader_charges_e": {"Ta1": 2.03, "Br2": -0.43, "Br3": -0.57, "Br4": -0.43, "Br5": -0.4, "Br6": -0.42}, "work_function_eV": {"the_layer_alone": 4.7, "with_it": 4.74}, "wavenumbers_cm-1": "16i 22 25 31 38 54 59 69 75 87 89 102 115 134 221 250 254 267", "to_the_nearest_spectators_Å": ["Ta1–H(l) 1.88", "Br3–H(l) 2.71", "Br2–H(l) 2.83"], "structure_Å": "Ta1 0.00 0.00 3.06; Br2 0.15 2.44 2.88; Br3 -3.09 0.43 2.02; Br4 -0.43 -2.28 2.26; Br5 2.34 -0.37 3.52; Br6 -1.30 -0.11 5.11; Si(s) -3.64 1.05 -0.30; H(l) -0.07 0.26 1.19; H(l) -2.67 2.37 0.16; H(l) -0.57 3.15 0.24"}}, "notes": ["TaBr5* is bound differently on the clean face (Ta to 4 Si and 2 Ta; Br to 1 Si (×2); Br to 1 Ta (×2)), so the two faces' values are of unlike states.", "The two faces' tops are bound in unlike ways, so their difference includes a change of path.", "In RPBE the reactant lies above the free molecule at this structure, so barriers and rates from that state mean little there."], "doubts": ["The barrier to getting through the layer from the gas has no estimate here, and may be what limits this step.", "Some of these results are doubtful; see the notes after them."], "notes_on_the_results": {"doubts": ["On PET-MAD 12 of 112 starts of TaBr5* broke up, so it may split where it reaches the slab, as most of those starts put it in a ready hole in the layer. Its state is only the lowest that stayed whole.", "In rev-vdW-DF2 1 of 4 starts of TaBr5* on the clean face didn't stay as they were. The lowest of those became TaBr4* + Br*, 0.38 eV above the given state, which may be short-lived."]}, "run_times": ["a search for a fragment's layers with the learned potential PET-MAD (123 atoms): 3,215 s on 16 vCPUs (AMD EPYC).", "anneals by molecular dynamics, and relaxations with a learned potential, and not DFT (108 atoms): 115 s on one shared H100.", "relaxations with a learned potential, and not DFT (108 atoms): 1 s on one shared H100.", "rev-vdW-DF2 relaxation of a slab in our DFT code, 5 runs (108 atoms): 78 to 167 s each on 16 vCPUs (AMD EPYC, Intel Xeon).", "rev-vdW-DF2 single point on a slab in our DFT code, with a search for lower electronic states, 4 runs (108 to 114 atoms): 32 to 834 s each on 16 vCPUs (AMD EPYC, Intel Xeon).", "a search for a fragment's poses with the learned potential PET-MAD (93 atoms): 1,384 s on 16 vCPUs (AMD EPYC).", "a search for a step's saddles with the learned potential PET-MAD, 3 runs (93 to 114 atoms): 1,050 to 2,316 s each on 16 vCPUs (AMD EPYC, Intel Xeon).", "a search for a fragment's poses among spectators with the learned potential PET-MAD (114 atoms): 2,589 s on 16 vCPUs (Intel Xeon).", "rev-vdW-DF2 search for a saddle and its ends in our DFT code, with the learned potential PET-MAD choosing the steps, 2 runs (114 atoms): 1,289 to 1,389 s each on 16 vCPUs (Intel Xeon).", "r²SCAN+rVV10 single point on a slab in our DFT code, with a search for lower electronic states, 2 runs (108 to 114 atoms): 228 to 440 s each on 16 vCPUs (AMD EPYC, Intel Xeon).", "optB88-vdW single point on a slab in our DFT code, with a search for lower electronic states, 2 runs (108 to 114 atoms): 122 to 155 s each on 16 vCPUs (Intel Xeon).", "RPBE single point on a slab in our DFT code, with a search for lower electronic states, 2 runs (108 to 114 atoms): 64 to 111 s each on 16 vCPUs (AMD EPYC, Intel Xeon).", "rev-vdW-DF2 force constants of an adsorbate by finite differences in our DFT code (114 atoms): 951 s on 16 vCPUs (Intel Xeon)."]}